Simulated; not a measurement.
{"formula": "As4S3", "space_group": "Pnma", "property": "relaxed structure and ground state", "method": {"name": "r²SCAN+D3", "program": "dft", "in_general": "The crystal is relaxed with density functional theory in a plane-wave PAW code, using r²SCAN+D3, with spin. That is r²SCAN, a meta-GGA functional, with the D3(BJ) correction for dispersion forces. DFT starts from a learned potential's guess (PET-MAD or PET-OMat) where that lies near the starting structure, and from the starting structure too where the guess goes far. A few collinear magnetic orders are tried wherever a moment survives, and the relaxation keeps the starting symmetry unless such an order lowers it. All this is at 0 K, for perfectly ordered crystals, without zero-point energy, spin–orbit coupling or a Hubbard U. D3 adds an attraction between pairs of atoms, whose strength goes by their elements and their numbers of neighbours. It is used with Becke–Johnson damping and without its three-body term. D4 has one, but its pair terms differ too, since they depend on charges and have other fitted numbers. In the binding between layers, chains or molecules, that difference outweighed the triples in about half of 38 crystals that we compared. For some elements the pairs' strength can change abruptly with the number of neighbours, which put steps of up to 75 meV per atom in the energies of their measured crystals as we scaled the cells. Such steps turned up with Cr, Mn, Fe, Co, Ni, Ge, Mo, Tc, Ru, Pd, In, Sn, W, Re, Tl and Pb, though seldom with some of them.", "caveats": ["Another known form has the same space group, so a measurement may be of that."]}, "structure": {"cell": {"a": 9.147, "b": 7.947, "c": 10.202}, "sites": [["As", "4c", 0.0197, 0.25, 0.0723], ["As", "4c", 0.1581, 0.25, 0.5596], ["As", "8d", 0.1488, 0.593, 0.781], ["S", "4c", 0.3965, 0.25, 0.6147], ["S", "8d", 0.1656, 0.0375, 0.4139]], "relaxed_in": "r²SCAN+D3", "starting_structure": "a measured one from the Crystallography Open Database", "before_relaxation": {"space_group": "Pnma", "cell": {"a": 9.12, "b": 7.99, "c": 10.1}, "sites": [["As", "4c", 0.0188, 0.25, 0.0697], ["As", "4c", 0.1575, 0.25, 0.5587], ["As", "8d", 0.1466, 0.5966, 0.7838], ["S", "4c", 0.3921, 0.25, 0.617], ["S", "8d", 0.1674, 0.0402, 0.4149]]}}, "values": {"volume_Å3_per_atom": 26.49, "density_g_per_cm3": 3.55, "formation_energy_eV_per_atom": -0.121, "band_gap_eV": 2.16, "least_direct_gap_eV": 2.16, "magnetic_order": "none"}, "measured": ["Measured at an unlisted temperature: a = 9.120 Å, b = 7.990 Å and c = 10.100 Å (Journal of the Chemical Society A: Inorganic, Physical, Theoretical, page 1800, 1970; COD 9012835). The relaxed volume is 0.8% larger. In the measured cell, the relaxed fractional coordinates put every atom within 0.05 Å of its measured place."], "notes_on_the_results": {"notes": ["Relaxed As₄S₃: space group Pnma, 28 atoms in the primitive cell, 26.49 Å³ per atom, 3.55 g/cm³", "Neighbours: As1 has 1 S at 2.22 Å and 2 As at 2.48 Å. As2 has 3 S at 2.25 Å [AsS₃ trigonal pyramid]. As3 has 1 S at 2.22 Å and 2 As at 2.48 and 2.49 Å. S1 has 2 As at 2.22 and 2.25 Å (106° apart). S2 has 2 As at 2.22 and 2.25 Å (106° apart).", "The strongest bonds, judged by their lengths, form separate As₄S₃ groups, and the shortest contact between those is As–S at 3.52 Å.", "DFT ends in this structure both from the starting structure and from a learned potential's guess.", "Formation energy: −0.121 eV per atom, from grey As (space group R-3m) and orthorhombic S₈ (space group Fddd).", "Magnetism: no moments survive from a start with parallel spins.", "Band gap (r²SCAN+D3): 2.16 eV, direct, at Γ."]}, "run_times": {"this_calculation": ["r²SCAN+D3 single point, 2 runs (28 atoms, 3×3×3 k-mesh, spin-polarised): 15 to 26 s each on 16 vCPUs.", "r²SCAN+D3 relaxation, 4 runs (28 atoms): from 7 s (3×3×3 k-mesh, 2 steps) to 25 s (3×3×3 k-mesh, 10 steps) on 16 vCPUs (AMD EPYC), summing to 51 s.", "r²SCAN+D3 single point with band energies, 2 runs (28 atoms, 3×3×3 k-mesh): 8 s (bands at 4 k-points) and 15 s (bands at 47 k-points) on 16 vCPUs (AMD EPYC).", "s-dftd3, D3 dispersion energies at several volumes (28 atoms): 1 s on 4 vCPUs (AMD EPYC).", "Together these used 31 vCPU-minutes."]}}